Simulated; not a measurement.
{"material": "amorphous W₈₀Ni₂₀", "nominal_atomic_percent": {"Ni": 20.0, "W": 80.0}, "how_its_cells_were_made": "The learned potential PET-MAD-S 1.6 cooled 6 melts of about 100 atoms (starting temperature 2800 to 3200 K) at 22 to 25 K/ps, with its pressure corrected to DFT's, to 45% of their starting temperature, and then to 300 K in a few ps. VASP, in r²SCAN at one k-point, without spin, then relaxed each glass's atoms and volume at 0 K. So fast a quench leaves more disorder than a real glass has, and the composition may really crystallise or unmix.", "cell": "Number 4 of 6. One cell's values scatter about the glass's.", "atoms_in_the_cell": {"Ni": 20, "W": 80}, "structure": {"method": "A learned potential's quench, relaxed in r²SCAN by VASP.", "cubic_cell_side_angstrom": 11.494, "positions_angstrom": {"Ni": [[11.36, 5.99, 1.21], [7.67, 1.97, 9.68], [9.38, 3.57, 9.86], [1.13, 4.45, 5.73], [9.56, 1.18, 11.12], [4.81, 2.47, 4.49], [10.9, 8.85, 7.82], [2.88, 11.17, 1.23], [6.96, 6.98, 10.65], [8.75, 8.95, 2.69], [9.66, 6.87, 6.82], [3.73, 8.58, 9.67], [4.31, 3.95, 8.87], [0.28, 2.84, 0.47], [7.64, 5.79, 5.3], [7.75, 0.54, 6.59], [0.0, 4.83, 10.5], [0.13, 11.41, 4.9], [0.06, 6.65, 8.87], [6.13, 0.15, 8.59]], "W": [[9.91, 4.55, 5.4], [0.76, 6.97, 6.37], [3.97, 10.03, 5.04], [7.23, 3.17, 5.63], [11.23, 8.32, 2.28], [8.74, 8.71, 9.78], [4.0, 6.07, 2.62], [5.14, 2.12, 10.59], [3.87, 1.38, 8.31], [8.2, 11.44, 1.97], [9.78, 2.04, 1.94], [8.14, 3.98, 3.22], [11.31, 7.97, 10.99], [2.99, 2.1, 1.02], [10.76, 8.68, 4.9], [2.44, 5.58, 7.93], [3.85, 3.46, 6.36], [2.02, 4.64, 1.4], [1.65, 8.49, 8.6], [11.05, 4.48, 7.89], [0.85, 6.06, 3.67], [2.66, 3.57, 3.7], [2.44, 8.0, 4.25], [1.77, 2.91, 7.9], [3.83, 7.86, 7.02], [6.87, 1.46, 3.54], [8.81, 11.37, 8.94], [5.34, 7.54, 4.92], [8.27, 4.75, 7.59], [8.65, 9.38, 7.18], [1.66, 10.28, 3.23], [9.26, 2.33, 7.4], [3.83, 10.37, 7.85], [4.56, 4.7, 11.44], [4.76, 6.41, 9.31], [6.84, 5.24, 1.28], [6.13, 9.11, 9.33], [1.99, 9.5, 11.18], [11.17, 3.89, 3.12], [7.33, 2.57, 0.65], [6.66, 7.4, 2.67], [2.56, 0.86, 5.62], [1.04, 1.55, 3.07], [5.08, 3.17, 2.08], [9.69, 9.99, 0.37], [7.12, 7.18, 7.86], [10.39, 11.37, 6.92], [1.33, 0.1, 7.89], [3.21, 5.76, 5.29], [6.33, 10.13, 3.63], [5.59, 4.8, 4.18], [4.27, 9.17, 2.38], [2.14, 6.47, 10.52], [3.92, 0.62, 3.33], [10.61, 10.92, 2.77], [1.52, 9.67, 6.14], [11.2, 1.93, 9.29], [11.24, 10.64, 9.83], [2.27, 3.64, 10.31], [9.44, 6.3, 3.13], [9.48, 1.73, 4.57], [2.17, 0.89, 10.32], [5.37, 0.68, 6.03], [8.95, 7.16, 0.71], [9.47, 4.47, 0.68], [9.24, 6.07, 9.67], [8.03, 8.11, 4.99], [7.17, 11.38, 10.92], [6.2, 9.7, 6.56], [0.41, 0.34, 0.7], [2.15, 7.52, 1.43], [6.82, 9.22, 0.78], [4.38, 10.83, 10.59], [6.24, 2.63, 7.9], [5.53, 5.34, 6.96], [0.15, 2.23, 6.0], [5.49, 0.31, 1.34], [4.67, 7.58, 0.28], [8.68, 10.67, 4.75], [6.77, 4.55, 9.82]]}}, "density": {"method": "The volume that VASP's r²SCAN gave after the learned potential's quench.", "known_error": "Against 31 measured amorphous metals it was 3% high on average, and its root-mean-square error in a change was 9%.", "g_per_cm3": 17.4}, "resistivity": {"method": "Calculated by the Kubo–Greenwood formula, in r²SCAN without spin, by our plane-wave PAW DFT code, at 500 eV on a shifted 3×3×3 mesh. The formula's delta function is broadened to a half-width of 0.1 eV at 1/e of its height. The conductivity is averaged over the axes. The structure is VASP's relaxed one, with no thermal motion, so the temperature enters only by the Fermi function. Spin–orbit coupling, localisation beyond the cell, and a real sample's impurities, voids and surfaces are left out.", "known_error": "It narrowly missed our bar on 93 measured amorphous metals with under 40% of Mn, Fe and Co. It was about 10% low on average, and the root-mean-square error of the logarithm was 26% (32% among films), against 53% for one constant. By a split made afterwards, the 71 that are based on transition metals give 21% against 28%, with 83% of clearly different pairs in the right order, where our bar is 85%. All ten that measure over 300 µΩ cm came out at 0.4 to 0.7 of that. Only one of the 93 held nitrogen, and none was a boride or phosphide of an early transition metal.", "at_300_k_microohm_cm": 134.0, "at_other_broadenings_microohm_cm": {"0.05 eV": 127.0, "0.2 eV": 132.0, "0.4 eV": 130.0}, "notes_on_the_results": {"cautions": ["Among the checked alloys that were calculated at 100 to 200 µΩ cm, one constant did as well as this method (22%), so a small difference from another such alloy may not be real."]}}, "density_of_states": {"method": "Our sums over the same levels, in r²SCAN without spin, by our plane-wave PAW DFT code, each broadened by exp(−x²/s²) with s = 0.15 eV, and counting both spins.", "known_error": "It wasn't checked against measurements. A measured Sommerfeld coefficient is larger than the bare one, by the electrons' coupling to vibrations and spins.", "at_the_fermi_level_per_ev_and_atom": 0.75}, "run_times": ["r²SCAN ground state and Kubo–Greenwood sums in our DFT code (100 atoms): 324 s on 16 vCPUs (AMD EPYC)."]}